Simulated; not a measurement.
{"property": "binding of a point defect to a dislocation", "host": "BAs", "host_structure": "zinc-blende", "dislocation": "30° Shockley partial", "burgers_vector": "1/6⟨112⟩, 1.95 Å long", "line": "⟨110⟩", "glide_plane": "{111}", "core": "As core", "form": "glide set, with its core atoms paired along the line", "defect": "Ga in place of As", "series": ["Substitutes for As, and its vacancy, at the 30° Shockley partial (As core) in BAs, by defect", "Ga in place of As at the dislocations of BAs, by dislocation"], "definition": "The defect's energy in the perfect crystal less that at its best place found at the core, each over the same cell without it, so that a positive value means attraction. The defect is defined by the atoms added and removed, and may take any shape. The main value has the Fermi level at the middle of each method's own gap, and on each side the charge that HSE06 makes stable there, among those found. The cores' own bands keep their filling. The guest has left its site and is bonded to As, as when it changes places with a neighbour, both at the core and in the perfect crystal. No start had the guest and that neighbour far apart, which may be lower still.", "cell": "A periodic cell of 576 atoms, 13.5 Å long along the line, has two straight dislocations of opposite sign, joined by a ribbon of intrinsic stacking fault. Each lies 16 Å from the nearest other, and the cell was strained to cancel its mean stress, except along the line. The two cores are chemically unlike, and can carry opposite charges, which shifts each one's electrostatic potential. One dislocation takes the defect.", "method": "Plane-wave PAW DFT in our DFT code, at 0 K, with no vibrations or spin–orbit coupling. Every run has a cutoff of 330 eV (the middle of its fade, and below the program's default for many elements), with our DFT code's larger frozen core for As, and Gaussian smearing of 0.01 eV. r²SCAN relaxed the structures, at its own lattice. The values in HSE06 and a dielectric-dependent r²SCAN hybrid (10.7% exact exchange, which is 1/ε∞ in r²SCAN) are single points on those. Each supercell's energy follows our DFT code's search for lower electronic states, magnetic ones included. The reference is a perfect supercell of 576 atoms with the same length along the line. Forces are under 0.02 eV/Å, at the k-point (¼, ¼, ¼). Charged cells have Kumagai and Oba's correction, with r²SCAN's static permittivity (a mean of 9.4), and the two cells are aligned by the potential at the atoms farthest from the cores. A charge counts only where our own test finds its carriers bound to the defect, and not spread through the cell or along a core. A carrier that only a hybrid's own relaxation would trap is missed.", "search": "At the core the learned potential PET-MAD made 62 relaxations, from unlike sites and from random leaps. At each charge of the main search another learned potential relaxed 41 starts. DFT relaxed 22 structures: the lowest of those and some sites picked for their strain or bonding, and at other charges its own lowest and some with a bond opened, and some in which the guest had changed places with a neighbour, on selected bonds only. The perfect crystal was searched likewise, with 12 in DFT, some from such a change of places.", "known_errors": "This kind of calculation missed its small check against measurements. In Si, r²SCAN binds neutral O 44% and neutral B 90% more strongly than measured, and neutral Au 53% more weakly, though measurements average over sites. A weaker check of sites, mostly against images of nitride alloys, passed with 9 of 10: in eight cases in GaN, AlN and diamond (four from one experiment) r²SCAN puts the solute on the observed side of the core, as its size alone would, and in GaN it picks the dislocation that gathers more Al, but not the one that gathers more Mg. Binding energies in other hosts, and the charge levels, are unchecked. In 15 repeats, a cell with 1.8 times the atoms changed r²SCAN's binding by 0.025 eV (3%) on average, and by up to 0.08 eV (20%) for a charged dopant in GaAs. In 5, a longer line changed it by 0.016 eV (1%) on average. In 29 random cases, two searches from different seeds, one twice as wide and neither with exchanges of atoms, gave main values within 0.05 eV in 25. For a vacancy and an interstitial in SiC they differed by 0.6 and 0.7 eV (19 and 66%). In 6 cases the energy at some charge differed by over 0.1 eV, so the other charges and the levels are less sure. On 67 bindings in 14 semiconductors, r²SCAN in VASP differed by 0.024 eV (2%) on average, and at most by 0.18 eV (43%), for Cu in InP. That leaves out five in which VASP ended in another spin state, and those in which it gave no value. In 58 tests of r²SCAN, PBEsol and RPBE on small cells, these settings gave forces within 0.5% of those at 600 eV with the default cores.", "doubts": ["A charged defect's binding here includes the electrostatic potential of a charged line, which depends on the distance to the other core, and in a real crystal on its screening.", "Some of these results are doubtful; see the notes after them."], "charge": {"at_the_core": -2, "in_the_perfect_crystal": -1}, "binding_energy_eV": {"r²SCAN": 1.78, "HSE06": 1.86, "dielectric-dependent r²SCAN hybrid": 1.86}, "agreement": "All find attraction. They span 0.08 eV, or 4% of their mean size.", "by_charge": {"+2": {"r²SCAN at the core": "not calculated", "r²SCAN in the perfect crystal": "4 B at 2.07–2.15 Å, 0.0 μB, and metastable, as freeing carriers to a band gains 0.67 eV"}, "+1": {"r²SCAN at the core": "not calculated", "r²SCAN in the perfect crystal": "4 B at 2.08–2.18 Å, 1.0 μB, and metastable, as freeing carriers to a band gains 0.49 eV"}, "0": {"r²SCAN at the core": "4 B at 2.05–2.14 Å, 0.0 μB, and metastable, as freeing carriers to a band gains 1.22 eV", "r²SCAN in the perfect crystal": "1 B + 3 As at 2.15–2.36 Å, 0.0 μB"}, "−1": {"r²SCAN at the core": "1 B + 3 As at 2.09–2.41 Å, 1.0 μB", "r²SCAN in the perfect crystal": "1 B + 3 As at 2.10–2.36 Å, 1.0 μB", "binding_eV": {"r²SCAN": 1.47, "HSE06": 1.5}}, "−2": {"r²SCAN at the core": "1 B + 3 As at 2.04–2.41 Å, 0.0 μB", "r²SCAN in the perfect crystal": "1 B + 3 As at 2.01–2.37 Å, 0.0 μB", "binding_eV": {"r²SCAN": 1.87, "HSE06": 1.99}}}, "charge_levels": {"about": "Transitions between the charges that count, in eV above the perfect crystal's valence edge, so with no shallow, hydrogen-like ones. HSE06 has only the charges that r²SCAN makes stable, or nearly so, in or near its gap, at the core or in the crystal. The core's are given only within the window in which the clean core stays neutral, as judged by the clean array's bands and by opening a bond to trap two carriers.", "r²SCAN": {"crystal's_gap": 1.4, "in_the_perfect_crystal": {"0/−1": 0.3, "−1/−2": 0.79}, "window": [0.11, 0.7], "at_the_core": {"−1/−2": 0.39}, "binding_eV_with_the_Fermi_level_at_the_window's_ends": [1.27, 1.78]}, "HSE06": {"crystal's_gap": 1.84, "in_the_perfect_crystal": {"0/−1": 0.48, "−1/−2": 1.05}, "window": [0.12, 1.16], "at_the_core": {"−1/−2": 0.56}, "binding_eV_with_the_Fermi_level_at_the_window's_ends": [1.14, 1.99]}}, "structures_in_r²SCAN": {"about": "Of the main states. Atoms are given in Å from the guest, with z along the line, and at the core y normal to {111}. The crystal's nearest neighbours are 2.07 Å apart. A Löwdin charge depends on its basis, and suits only a comparison of the two places.", "clean_core": {"period_ang": 6.77, "in_6.77_ang_of_line": {"rings_of_3_4_5_or_7_atoms": {"5": 3}, "atoms_without_their_four_usual_neighbours": {"As bonded to 1 As and 3 B": 2}}, "shortest_and_longest_bonds_ang": {"B–As": [2.01, 2.19], "As–As": [2.6, 2.6]}, "least_and_greatest_bond_angle_deg": [93, 125]}, "at_the_core": {"ang_from_the_core's_middle": 1.4, "side": "level with its middle", "clean_site's_Voronoi_volume_percent_over_the_crystal's": 12.8, "clean_site's_neighbours": {"As": 1, "B": 3}, "electron's_potential_energy_at_the_clean_site_over_the_far_atoms'_eV": -0.55, "nearest_atoms": "1 B + 3 As at 2.04–2.41 Å", "ang_off_its_site": 1.69, "host_atoms_that_moved_over_0.3_bonds": 1, "Lowdin_charge_e": 0.04, "moment_added_to_the_cell_muB": 0.0, "charge_correction_eV": 0.35, "shape": "The guest has left its site and is bonded to As, as when it changes places with a neighbour. The clean site is the one that it has left.", "atoms": ["Ga 0.00 0.00 0.00", "B 1.62 -0.91 -0.84", "As -0.14 2.35 0.42", "As -1.46 -0.61 1.79", "As -1.54 -0.63 -1.75", "B 1.39 -2.59 -0.41", "B 3.05 -0.02 -0.66", "B -0.48 0.11 -3.34", "As -0.57 -3.34 -0.19", "B -1.17 2.93 -1.31", "As 1.33 -0.77 -3.08", "B -1.55 -2.68 1.58", "B 1.87 2.91 0.67", "B -0.54 0.14 3.49", "B -1.58 -2.70 -1.84", "As 2.88 2.11 -0.92", "As -0.20 2.18 -3.00"]}, "in_the_perfect_crystal": {"nearest_atoms": "1 B + 3 As at 2.10–2.36 Å", "ang_off_its_site": 1.7, "host_atoms_that_moved_over_0.3_bonds": 1, "Lowdin_charge_e": 0.16, "moment_added_to_the_cell_muB": 1.0, "guest's_Hirshfeld_moment_muB": 0.16, "charge_correction_eV": 0.09, "shape": "The guest has left its site and is bonded to As, as when it changes places with a neighbour.", "atoms": ["Ga 0.00 0.00 0.00", "B 0.00 2.10 0.00", "As 1.05 -1.08 1.81", "As 1.05 -1.08 -1.81", "As -2.10 -1.08 0.00", "B -0.87 2.35 1.52", "B -0.87 2.35 -1.52", "B 1.75 2.35 0.00", "B 0.02 -0.37 3.43", "B 0.02 -0.37 -3.43", "B -2.98 -0.37 -1.71", "B -2.98 -0.37 1.71", "B 2.97 -0.37 1.73", "B 2.97 -0.37 -1.73", "B -1.97 -3.15 0.00", "B 0.99 -3.15 -1.70", "B 0.99 -3.15 1.70"]}}, "notes_on_the_results": {"doubts": ["In r²SCAN the clean cell would itself take up charge at that Fermi level, so the neutral line isn't the true reference there."]}, "run_times": ["r²SCAN relaxation of the host alone in the dipole's cell, with a search for lower electronic states, in our DFT code (576 atoms): 33 s on one H100.", "a search of a defect's sites and shapes, with the learned potential PET-MAD, 2 runs (576 atoms): 197 to 487 s each on 16 vCPUs (AMD EPYC 9755).", "r²SCAN relaxation of the defect in the dipole's cell, with a search for lower electronic states, in our DFT code, 22 runs (576 atoms): 21 to 64 s each on one H100.", "relaxations with a learned potential, and not DFT, 9 runs (576 atoms): 3 to 9 s each on one shared H100.", "r²SCAN relaxation of the host after the guest has left, in the dipole's cell, with a search for lower electronic states, in our DFT code, 2 runs (576 atoms): 21 s each on one H100.", "HSE06 single point of the defect in the dipole's cell, with a search for lower electronic states, in our DFT code, 2 runs (576 atoms): 36 to 40 s each on one H100.", "HSE06 single point of the host alone in the dipole's cell, with a search for lower electronic states, in our DFT code (576 atoms): 39 s on one H100.", "r²SCAN relaxation of carriers that the clean core traps, in the dipole's cell, with a search for lower electronic states, in our DFT code, 2 runs (576 atoms): 25 to 28 s each on one H100.", "HSE06 single point of carriers that the clean core traps, in the dipole's cell, with a search for lower electronic states, in our DFT code (576 atoms): 38 s on one H100.", "dielectric-dependent r²SCAN hybrid single point of the defect in the dipole's cell, with a search for lower electronic states, in our DFT code (576 atoms): 46 s on one H100.", "dielectric-dependent r²SCAN hybrid single point of the host alone in the dipole's cell, with a search for lower electronic states, in our DFT code (576 atoms): 48 s on one H100.", "r²SCAN relaxation of the host alone in the perfect supercell, with a search for lower electronic states, in our DFT code (576 atoms): 20 s on one H100.", "r²SCAN relaxation of the defect in the perfect supercell, with a search for lower electronic states, in our DFT code, 12 runs (576 atoms): 20 to 76 s each on one H100.", "HSE06 single point of the defect in the perfect supercell, with a search for lower electronic states, in our DFT code, 4 runs (576 atoms): 36 to 281 s each on one H100.", "HSE06 single point of the host alone in the perfect supercell, with a search for lower electronic states, in our DFT code (576 atoms): 38 s on one H100.", "dielectric-dependent r²SCAN hybrid single point of the defect in the perfect supercell, with a search for lower electronic states, in our DFT code (576 atoms): 47 s on one H100.", "dielectric-dependent r²SCAN hybrid single point of the host alone in the perfect supercell, with a search for lower electronic states, in our DFT code (576 atoms): 47 s on one H100."]}